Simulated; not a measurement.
{"formula": "ZrSn(PO4)2", "space_group": "C2/m", "property": "dielectric response", "method": {"name": "r²SCAN perturbation theory, at 0 K", "program": "dft"}, "notes": ["The indices and the reflectance, at normal incidence, hold well below the gap and above the vibrations, and the polarisability is by Clausius and Mossotti's relation. A single permittivity is a mean over directions, and the single index and the reflectance follow from the mean electronic permittivity. The principal indices are listed lowest first, and the birefringence is their spread.", "Tensors have x along a and y in the plane of a and b, and a Born tensor is that of the atom at its site's listed position, with a row for each direction of the field. An element's sites are numbered in the structure's order.", "The listed frequencies are harmonic, at Γ and transverse, with each degenerate set given once, and a negative one is imaginary. Stability away from Γ wasn't calculated.", "The values leave out spin–orbit coupling.", "The remaining notes are on the crystal's structure and ground state.", "The gap in r²SCAN is typically 20 to 30% too narrow, by our tests."], "caution": "Some of these results are doubtful; see the notes after them.", "structure": {"cell": {"a": 8.357, "b": 5.371, "c": 7.499, "beta": 89.8}, "sites": [["Zr", "2a", 0, 0, 0], ["Sn", "2c", 0, 0, 0.5], ["P", "4i", 0.356, 0, 0.77], ["O", "4i", 0.2334, 0, 0.923], ["O", "4i", 0.2837, 0, 0.5866], ["O", "8j", 0.0373, 0.2647, 0.2038]], "relaxed_in": "r²SCAN", "starting_structure": "a calculated one from the Alexandria database"}, "values": {"static_permittivity": null, "electronic_permittivity": 3.49, "ionic_permittivity": null, "refractive_index": 1.87, "principal_refractive_indices": [1.817, 1.87, 1.915], "birefringence": 0.098, "reflectance_below_the_gap": 0.092, "electronic_polarisability_Å3_per_formula_unit": 18.2, "static_permittivity_tensor": null, "electronic_permittivity_tensor": [[3.5, 0, -0.02], [0, 3.3, 0], [-0.02, 0, 3.67]], "born_charges_e": [{"site": "Zr", "mean": 5.5, "tensor": [[5.68, 0, 0.72], [0, 4.85, 0], [-0.86, 0, 5.98]]}, {"site": "Sn", "mean": 3.54, "tensor": [[3.87, 0, -0.01], [0, 2.57, 0], [0.68, 0, 4.19]]}, {"site": "P", "mean": 4.18, "tensor": [[4.16, 0, -0.09], [0, 4.73, 0], [-0.01, 0, 3.66]]}, {"site": "O1", "mean": -2.13, "tensor": [[-3.34, 0, 1.15], [0, -1.19, 0], [1.32, 0, -1.85]]}, {"site": "O2", "mean": -1.91, "tensor": [[-2.42, 0, -0.68], [0, -1.31, 0], [-0.88, 0, -2.0]]}, {"site": "O3", "mean": -2.34, "tensor": [[-1.59, -1.12, -0.36], [-0.97, -2.97, -0.47], [-0.17, -0.37, -2.44]]}], "infrared_active_frequencies_cm-1": [-85, 20, 42, 89, 118, 157, 234, 252, 333, 382, 404, 515, 555, 615, 916, 937, 1008, 1091], "permittivity_that_each_adds": null, "other_optical_frequencies_cm-1": [125, 130, 179, 210, 258, 345, 406, 448, 535, 558, 637, 938, 965, 1036, 1184], "highest_polar_longitudinal_frequency_cm-1": 1177}, "ground_state": {"method": "r²SCAN", "program": "dft", "energy_above_hull_meV_per_atom": 59, "magnetic_order": "none"}, "notes_on_the_results": {"notes": ["The static permittivity is too unsure to count as a result. A vibration at Γ is imaginary, at 85i cm⁻¹, so in r²SCAN the crystal would distort, unless zero-point motion or heat holds it. The ions' response holds only at a minimum. Moving the atoms along the vibration at 85i cm⁻¹ would lower the space group to Cm. From the electrons and the real vibrations alone, the static permittivity would be 73.8 along b, and from 9.49 to 73.8 in the plane of a and c, with a mean of 52.4. That leaves out a polar vibration that came out imaginary or at zero, so a real crystal's value may be far higher for a field along that vibration's dipole.", "The lowest optical vibration's kinetic energy is 52% Sn and 41% O, and the highest one's 57% O and 43% P.", "By site, the lowest vibration's kinetic energy is 52% Sn, 22% O2 and 19% O3.", "The structure's symmetry forbids piezoelectricity."], "on_the_method": {"known_error": "In our tests against measurements, in r²SCAN, electronic permittivities under 5, in transition metals' compounds, were typically 10% off (4 crystals)."}}, "run_times": {"this_property": ["r²SCAN DFPT Γ-point phonons, permittivity and Born charges with their ground state (12 atoms, 48 k-points, further k-points of its own for the field's response): 34 s on 16 vCPUs (Intel Xeon)."]}}